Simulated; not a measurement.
{"formula": "LiAu3ZrTe4", "space_group": "P-43m", "property": "spin–orbit splittings at the band edges", "method": {"name": "r²SCAN with spin–orbit coupling", "program": "dft", "known_error": "In our tests on 11 semiconductors with no atom heavier than tellurium, r²SCAN's split-off energies were typically 5% under the measured ones (in Carrier and Wei, arXiv:cond-mat/0403409), while its gaps are usually too narrow, and its spin splittings have had only one test against measurement (Sakano et al., arXiv:1205.3005)."}, "notes": ["The bands, and so the gap, were made self-consistent with spin–orbit coupling, with no atom moved.", "Coordinates of k are in the reciprocal axes of the conventional cell.", "The remaining notes are on the crystal's structure and ground state.", "Without spin–orbit coupling, a narrow gap in r²SCAN+rVV10 of a compound of Sb, Te, Hg or Tl can be too wide as well as too narrow."], "values": {"r²SCAN_gap_without_the_coupling_eV": 1.16, "r²SCAN_gap_with_the_coupling_eV": 1.11, "valence_top_at": "near k = (0.06, 0.06, 0)", "conduction_bottom_at": "Γ", "valence_split_off_energy_eV": 0.056, "valence_spin_splitting_meV": 43, "conduction_spin_splitting_meV": 0, "conduction_spin_splitting_coefficient_α_eV_Å": "under 0.05"}, "structure": {"cell": {"a": 6.351}, "sites": [["Li", "1a", 0, 0, 0], ["Au", "3c", 0, 0.5, 0.5], ["Zr", "1b", 0.5, 0.5, 0.5], ["Te", "4e", 0.2474, 0.2474, 0.2474]], "relaxed_in": "r²SCAN+rVV10", "starting_structure": "a calculated one from the Open Quantum Materials Database"}, "ground_state": {"method": "r²SCAN+rVV10", "program": "dft", "energy_above_hull_meV_per_atom": 55, "magnetic_order": "none"}, "notes_on_the_results": {"notes": ["Without the coupling, the valence edge at Γ is a threefold level. With it, the edge there is fourfold, counting spins, and a twofold level lies 56 meV lower, which is the split-off energy.", "Without the coupling, the conduction edge isn't a threefold level that lies clear of the other bands, so it gets no split-off energy.", "Spins at the valence edge: the band's two branches lie 43 meV apart. The edge lies 0.087 Å⁻¹ from Γ, where time reversal makes them meet, and 11 meV higher than the band there. At Γ the level is fourfold, or nearly, so no one linear coefficient describes it. In the directions that were tried, a step of 0.004 Å⁻¹ parts the two levels nearest the gap as an α of up to 0.11 eV Å would, which doesn't count.", "Spins at the conduction edge: the band's two branches lie within 1 meV of each other. Near Γ they have no splitting that is linear in k, or one with a coefficient under 0.05 eV Å."]}, "run_times": {"this_property": ["r²SCAN single point, 2 runs (9 atoms): 9 s (32 k-points) and 19 s (256 k-points) on 4 vCPUs (Intel Xeon).", "r²SCAN single point with band energies, 2 runs (9 atoms, 32 k-points): 8 s (bands at 4 k-points) and 11 s (bands at 19 k-points) on 4 vCPUs (Intel Xeon).", "r²SCAN+SOC single point with band energies (9 atoms, 32 k-points, with a search for the band edges over many further k-points): 20 s on 16 vCPUs (AMD EPYC).", "Together these used 8.5 vCPU-minutes."]}}